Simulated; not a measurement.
{"defect": "a vacancy of O", "place": "1.8 Å into the amorphous Al₂O₃ from interface 2, the lower (110) face of In₀.₅Ga₀.₅As under Al₂O₃", "stack": "Al₂O₃ on In₀.₅Ga₀.₅As(110)", "series": ["the O vacancy in a stack of Al₂O₃ on In₀.₅Ga₀.₅As(110), by its depth at interface 2, the lower (110) face of In₀.₅Ga₀.₅As under Al₂O₃"], "model": "The clean cell has 262 atoms and is 11.8 × 12.5 Å in the plane. It repeats 18 Å of In₀.₅Ga₀.₅As and 12 Å of amorphous Al₂O₃, with no vacuum. The cell is a periodic stack of 18 Å of In₀.₅Ga₀.₅As(110), at its own r²SCAN lattice in the plane, and 12 Å of amorphous Al₂O₃, of about 3.2 g/cm³. The alloy is ordered, with In and Ga in alternate (110) planes, and Ga in the outer ones. The channel's two faces have 8 Ga–O, 4 As–Al, 2 Ga–H and 2 As–H bonds. The film has just enough oxygen to close every shell. The learned potentials NEP89 and PET-MAD melted the film and cooled it over about 110 ps, with restraints that kept the faces' chosen bonds, the layers and a small dipole, and kept it from crystallising. It was chosen from several such quenches for a clean gap and a weak field in the channel, in r²SCAN. r²SCAN made and undid 12 defects in it, to let it settle, and relaxed its atoms and its period. A real interface has many local structures, and this is only one model. Its faces' As was allowed to bond to the film's metal but not to O, which sets a large dipole. Six As and two Ga atoms there are threefold. In HSE06 the film's bands, and probably its defects' levels with them, lie 1.5 eV lower against the channel than on a cation-terminated (001) face, and the barrier for electrons is 1.2 eV in place of 2.8. Measured barriers are nearer the latter.", "method": "Plane-wave PAW DFT in our DFT code, with waves that fade out about a cutoff of 510 eV and end at 561, the one k-point (¼, ¼, ¼) and 0.01 eV of Gaussian smearing. The meta-GGA r²SCAN and the screened hybrid HSE06 each relaxed all the atoms, at a fixed lattice. The learned potential PET-MAD, which knows no charge, relaxed 54 starts near this site and proposed 21 forms. Rough neutral single points, and then the relaxed states' orbitals, suggested which charges could be stable with the Fermi level between about -1.6 and 2.1 eV on HSE06's scale below. No charge past ±4 was tried, nor past ±2 in a cell that differs from the clean one only by an O atom or an added H. r²SCAN relaxed the likeliest forms, and some that were built by rule, with the charge +2 or 0. In each charge that it held, it also relaxed any new form among the lowest two that another learned potential found from those forms and 32 or more distortions. That search had two rounds, whose starts and forms are counted together, repeats included. The second had more and other distortions, and handed up to twice as many forms to r²SCAN. HSE06 relaxed the lowest of them and further starts, with the charge 0. Each charge's lowest state was then solved again, in every functional, with a free spin and a search for lower electronic states. A charge counts only if it stays at the defect. Its periodic images are removed by this study's own solution of Komsa and Pasquarello's model, with a Gaussian charge and a fitted dipole between layers of calculated permittivity, lined up at the far atoms. As a check, HSE06 relaxed each state again in a cell of twice the area, without that search. A layer's band edges are calculated apart, in the same functional on a k-mesh, and lined up by the potential at its inner atoms. They are the bulk material's, and lack a thin layer's confinement, though a monolayer's are those of the lone sheet. A crystal's have r²SCAN's shift from spin–orbit coupling, which nothing else has, and a glass's lie in the tails of its bands. No energy has vibrations or temperature.", "known_errors": "Against 10 measured levels of dangling bonds at Si and SiC under SiO₂, HSE06 was 0.58 eV off on average (28% of the gap). That failed our check, as it did no better between like cases than predicting no change. On Si its +1/0 levels were on average 0.31 eV too low (28%), and its 0/−1 levels 0.13 eV too high (12%). On SiC those of a C adatom over a second-layer C, which may not be the measured centre, were 2.01 eV too high (62%). Against 46 measured levels of main-group defects in bulk crystals, placed in the middle of such stacks' channels, HSE06 gave a value for 43, and was 0.13 eV off on average (7% of the gap). That missed our marks, but beat predicting no change between like cases. Against 24 measured levels of transition metals placed likewise, HSE06 was 0.18 eV off on average (13% of the gap). That passed our check. Against 9 measured levels in insulators, which are less surely assigned, HSE06 gave a value for 7, and was 0.54 eV off on average (8% of the insulator's calculated gap), mostly too low. That missed our marks, but beat predicting no change between like cases. Against 36 measured valence offsets at insulators, HSE06 was 0.73 eV off on average (36% of their size), mostly too low. That missed our marks, but beat predicting no change between like cases. HSE06's isotropic hyperfine couplings were a median of 22% from 9 measured ones. That missed our marks, but beat predicting no change between like cases. This stack's HSE06 barrier for holes from In₀.₅Ga₀.₅As into amorphous Al₂O₃, as a mean over its interfaces, is 1.04 eV (39%) over one laboratory's measurement. This stack's HSE06 barrier for electrons from the valence edge of In₀.₅Ga₀.₅As into amorphous Al₂O₃, as a mean over its interfaces, is 1.63 eV (48%) under the median of 2 laboratories' measurements. A 4×4 k-mesh moved r²SCAN's formation energies of seven defects by up to 0.03 eV (about 1%) in a stack on Si that is 12 Å wide, and a Si vacancy's by 0.18 eV (about 5%) in one of 11 Å. The search for forms had one round unless the method says two, and it can miss a lower one, above all in a glass. After one round, a harder search put some charge over 0.1 eV lower in r²SCAN in 18 of 70 random defects, by 0.55 eV on average (19% of those formation energies) and up to 1.3. After two, a third round did so in 8 of 50 others, by 0.47 eV on average (23% of those formation energies) and up to 1.0. A state with fewer than two unpaired electrons had our DFT code's light search for lower electronic states, and its standard one lowered none of 180 such states. In 139 defects, VASP's r²SCAN levels on the same structures differed by 0.02 eV on average (0.8% of the first layer's HSE06 gap).", "notes": ["No vacancy was annealed. An ionic glass can close up around an ionised one, so charge +2 may reach lower forms, which would raise its levels. In two bulk cells of amorphous IGZO, anneals gained 0.5 to 0.9 eV, though much of that may have been the glass's own ageing.", "Other charges were tried only in r²SCAN, which gave none that HSE06 took up. This cell can't show a shallow level.", "The defect may have further levels in its own layer's wider gap, since a charge whose orbital lies in the bands of In₀.₅Ga₀.₅As can't be kept on it here."], "conventions": "Edges, levels and orbitals count from each functional's own valence edge of In₀.₅Ga₀.₅As, where that layer comes nearest to the defect. A formation energy has the Fermi level there, and exchanges atoms with O₂ molecules. Atoms keep their numbers in the clean stack. The near atoms' places count from the defect's centre, with z across the layers. Each is at its periodic image nearest that, so a bond may cross the cell's edge. An IAO charge is an atom's charge in our DFT code's intrinsic atomic orbitals.", "the_site_in_the_clean_stack_in_HSE06": {"atoms": [{"atom": "O181", "bonds_angstrom": ["Al 1.762", "Al 1.787", "Al 1.888"], "bond_angles_degrees": [92.3, 116.1, 142.6], "iao_charge": -0.89}], "distances_between_its_neighbours_angstrom": [2.65, 3.1, 3.36]}, "band_edges_eV": {"HSE06": {"In₀.₅Ga₀.₅As": {"valence": 0.0, "conduction": 0.52}, "amorphous Al₂O₃": {"valence": -3.37, "conduction": 2.07}}, "HISS": {"In₀.₅Ga₀.₅As": {"valence": 0.0, "conduction": 0.84}, "amorphous Al₂O₃": {"valence": -3.92, "conduction": 2.59}}, "TASK": {"In₀.₅Ga₀.₅As": {"valence": 0.0, "conduction": 0.83}, "amorphous Al₂O₃": {"valence": -2.96, "conduction": 3.16}}, "r²SCAN": {"In₀.₅Ga₀.₅As": {"valence": 0.0, "conduction": 0.19}, "amorphous Al₂O₃": {"valence": -2.72, "conduction": 1.65}}, "G₀W₀ from HSE06, in the bulk crystal, on HSE06's scale, with no like correction to the defect's levels": {"known_error": "G₀W₀'s edges aren't shown to be better than the hybrids'. It has no vertex terms or vibrations, its gap of Si is 1.41 eV, or 26% over the 1.12 measured at room temperature, and a start from r²SCAN made seven crystals' gaps 6 to 15% narrower.", "In₀.₅Ga₀.₅As": {"valence": -0.53, "conduction": 0.14}}}, "lowest held charges as the Fermi level rises through the gap of In₀.₅Ga₀.₅As": {"HSE06": ["0"], "HISS": ["0"], "TASK": ["0"], "r²SCAN": ["0"]}, "charge_states": [{"charge": "0", "formation_energy_eV": {"HSE06": 6.33, "HISS": 6.79, "r²SCAN": 6.73}, "in_HSE06": {"net_spin_moment_mu_B": 0, "atoms": [{"atom": "Al186", "bonds_angstrom": {"O122": 1.821, "O220": 1.822, "O236": 1.823}, "bond_angles_degrees": [94.0, 97.2, 100.2], "iao_charge": 0.92, "iao_charge_in_the_clean_stack": 1.36}, {"atom": "Al253", "bonds_angstrom": {"O170": 1.798, "O151": 1.808, "O178": 1.823}, "bond_angles_degrees": [101.7, 103.7, 105.7], "iao_charge": 0.94, "iao_charge_in_the_clean_stack": 1.34}, {"atom": "Al156", "bonds_angstrom": {"O213": 1.777, "O130": 1.809, "O119": 1.83, "O151": 1.884, "O150": 1.897}, "iao_charge": 1.3, "iao_charge_in_the_clean_stack": 1.33}, {"atom": "O150", "bonds_angstrom": {"Al127": 1.814, "Al143": 1.822, "Al156": 1.897}, "bond_angles_degrees": [88.0, 126.5, 129.1], "iao_charge": -0.9, "iao_charge_in_the_clean_stack": -0.89}, {"atom": "Al167", "bonds_angstrom": {"O159": 1.738, "O151": 1.742, "O130": 1.755, "O214": 1.827}, "bond_angles_degrees": [89.0, 96.3, 100.7, 112.6, 120.2, 139.4], "iao_charge": 1.38, "iao_charge_in_the_clean_stack": 1.34}], "distances_across_the_defect_angstrom": {"Al186–Al253": 2.85, "Al253–Al156": 2.97, "Al186–Al156": 3.83}, "new_bonds_angstrom": {"H110–Al204": 1.92, "O150–Al156": 1.9}, "broken_bonds_angstrom": {"O150–Al167": 2.75}, "largest_move_of_a_host_atom_angstrom": {"within 5 Å": 0.84, "beyond": 1.04}, "included_correction_for_periodic_images_eV": -0.01, "near_atoms_angstrom": {"Al253": [0.55, -1.32, -0.04], "Al186": [0.42, 1.53, 0.08], "O151": [-0.36, -1.86, -1.51], "O236": [-0.22, 2.08, -1.53], "Al156": [-2.02, -0.97, -1.48], "O178": [2.3, -1.47, -0.54], "O119": [-2.29, -1.61, 0.21], "O220": [2.17, 1.8, -0.38], "O170": [0.25, -2.67, 1.1], "Al218": [2.72, 0.21, -1.05], "O174": [1.73, 0.36, -2.52], "O213": [-2.89, 0.5, -0.97], "O122": [0.09, 3.06, 1.0], "As7": [-2.09, 0.38, 2.53], "Ga8": [-0.83, -1.87, 2.67], "Al221": [-3.45, -0.26, 0.63], "O130": [-1.57, -0.53, -3.18], "Al167": [-0.53, -1.95, -3.24], "Al143": [-2.64, -3.21, -0.36], "O150": [-2.94, -2.54, -2.03], "O159": [0.99, -1.88, -4.06], "O214": [-1.4, -2.94, -4.5], "Al127": [-4.44, -2.61, -3.05]}}, "change of HSE06's formation energy in a cell of twice the area, eV": -0.09, "higher_forms_without_the_electronic_search": {"HSE06": [{"eV_higher": 0.17, "net_spin_moment_mu_B": 0}], "r²SCAN": [{"eV_higher": 0.05, "net_spin_moment_mu_B": 0}, {"eV_higher": 0.51, "net_spin_moment_mu_B": 0, "new_bonds_angstrom": {"Al154–O198": 2.28, "Al182–O213": 1.97}, "broken_bonds_angstrom": {"O213–Al221": 3.58}}, {"eV_higher": 0.55, "net_spin_moment_mu_B": 0, "new_bonds_angstrom": {"H110–Al204": 1.92, "Al156–Al186": 2.77, "O191–Al253": 1.9}, "broken_bonds_angstrom": {"Al127–O196": 2.75, "O191–Al226": 3.09}}]}}], "to_add_to_HSE06's_formation_energies_eV": {"with O from amorphous Al₂O₃ that is in equilibrium with the element Al": -5.0}, "charges_tried_and_not_held": {"r²SCAN": {"+2": "a hole lay in the stack's own filled states, wholly or in part"}}, "agreement_of_the_functionals": {"formation_energies_of_one_sign": "1 of 1"}, "run_times": ["r²SCAN relaxation in our DFT code, 12 runs (261 to 262 atoms): 150 to 803 s each on 16 vCPUs (AMD EPYC, Intel Xeon, Intel Xeon 6975P-C).", "search of the defect's forms with the learned potential PET-MAD, 2 runs (261 atoms): 390 to 393 s each on 16 vCPUs (AMD EPYC).", "r²SCAN single point with a search for lower states in our DFT code, 2 runs (261 to 262 atoms): 126 to 159 s each on 32 vCPUs (AMD EPYC).", "r²SCAN rough single points on the proposed forms in our DFT code, 5 runs (261 atoms): 117 to 430 s each on 16 vCPUs (AMD EPYC, AMD EPYC 9755, Intel Xeon).", "relaxations with a learned potential, and not DFT, 2 runs (261 atoms): 8 to 14 s each on one shared H100.", "HSE06 relaxation in our DFT code, 2 runs (262 to 524 atoms): 30 to 64 s each on one H200.", "HSE06 single point with a search for lower states in our DFT code (262 atoms): 59 s on one H200.", "HSE06 relaxation in our DFT code, 2 runs (261 atoms): 408 to 1,136 s each on 32 vCPUs (AMD EPYC, Intel Xeon).", "HSE06 single point with a search for lower states in our DFT code (261 atoms): 55 s on one H100.", "HISS single point with a search for lower states in our DFT code, 2 runs (261 to 262 atoms): 69 to 85 s each on one H100.", "TASK single point with a search for lower states in our DFT code (261 atoms): 16 s on one H100.", "TASK single point with a search for lower states in our DFT code (262 atoms): 118 s on 32 vCPUs (AMD EPYC).", "r²SCAN relaxation in our DFT code (262 atoms): 15 s on one H100.", "HSE06 relaxation in our DFT code (523 atoms): 89 s on one H100."]}